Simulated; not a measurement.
{"title": "SiCl₂(g) + CH₃* → CH₂(SiHCl₂)*, at a surface Si atom on otherwise H-covered 4H-SiC(11-20)", "sort": "insertion in a surface bond", "process": "epitaxy on 4H-SiC from the vapour, or its doping, pretreatment or contamination", "equation": "SiCl₂(g) + CH₃* → CH₂(SiHCl₂)*", "surface": "H-covered 4H-SiC(11-20): the unreconstructed a-plane. Each dangling bond bears H, except at the reacting site. The site is two bonded surface atoms (Si and C), of which the first bears CH₃ and the second H. The step takes place at the first of those two atoms. In the equation, * marks a group on the surface.", "molecules": ["dichlorosilylene"], "series": [{"series": "insertion in a surface bond, as the face changes (reaction: SiCl₂(g) + CH₃* → CH₂(SiHCl₂)*; crystal: 4H-SiC; cover of the other sites: H; other atom's group: H)", "what_changes": "the face", "here": "(11-20), at a surface Si atom"}, {"series": "insertion in a surface bond, as the reaction changes (crystal: 4H-SiC; face: (11-20); cover of the other sites: H; other atom's group: H; at a surface Si atom)", "what_changes": "the reaction", "here": "SiCl₂(g) + CH₃* → CH₂(SiHCl₂)*"}], "method": {"slab": "The slab has 5 atomic layers, and was built at the bulk's r²SCAN+rVV10 lattice constants. Its lowest layer is held, as is the underside's ending of H. The top's reconstruction and cover were chosen, and weren't tested against others. For this record DFT relaxed all but the 32 held atoms of the slab's 115 (Si₄₀C₄₁H₃₄), in a periodic cell of 10.65 by 10.07 Å at 90° (1.07 nm²) that is 25 Å high. Any DFT that went into making the slab beforehand, as for its lattice constants, was done in our DFT code, another plane-wave PAW code.", "dft": "Plane-wave PAW DFT in VASP 6.6.1, with a cutoff of 500 eV, a 2×2 mesh of k-points shifted from Γ by 0.5 and 0.5 of a step, Gaussian smearing of 0.02 eV and a dipole correction. Each gas is one molecule in a box, at the same cutoff. The PAW datasets are VASP's C_GW_new, Cl_h, H_GW and Si, whose projectors are applied in real space on slabs. Structures were converged on r²SCAN+rVV10's own forces, to 0.03 eV/Å unless a doubt says otherwise, by our optimiser, in which a learned potential only chooses the next point. Each energy is then a single point from a fresh start, with its total moment held at a whole number. Where a closed shell on a slab had orbitals that polarise easily, or a narrow gap, a start with opposed moments was tried too, and a triplet if that won, if the gap was narrow or, in r²SCAN+rVV10, if one atom had filled and empty levels close together. A molecule with a small gap was tried at other total moments. Other methods began from r²SCAN+rVV10's moments, and on a slab kept an open shell's total. The lowest state is given, and that search can miss a lower one. The values in HSE06-D3(BJ), rev-vdW-DF2 and RPBE are such single points on r²SCAN+rVV10's structures, and not those methods' own minima or saddles. RPBE has no dispersion term, so can put a state that dispersion binds, as it does a large adsorbed molecule, far too high. Short launches in RPBE start each run, seed its spins, and print the charges of r²SCAN+rVV10's orbitals, which they then hold still. Their energies and forces, of which VASP can warn, aren't used.", "search": "Paths were searched with the potential PET-MAD (PET-MAD-S 1.6, learned from r²SCAN without spin), with D3(BJ) added. From 3 choices of reacting atoms it relaxed 112 poses with the bonds half made, tried to climb from 19 of them to saddles, and drove the bonds from 10 other starts, and found 11 paths, repeats included. 5 of the lowest paths were then tried in DFT. The record gives one that runs downhill from the gas if there is one, and otherwise the lowest, preferring those without side reactions. Each saddle has a negative curvature in DFT, and was followed down on both sides. A lower path, or another reaction altogether, may exist. Any barrier between the gas and the path's start wasn't searched for in DFT.", "clusters": "A value “on a cluster” is the slab's in HSE06-D3(BJ), plus the named method's less HSE06-D3(BJ)'s on C2H10Cl2Si3, which is cut from each structure around the reacting atoms, with H on its 5 cut bonds. A gas is its own cluster. Those runs are PySCF's, all-electron and scalar-relativistic (X2C), with density fitting and no counterpoise correction. The functionals are in x2c-TZVPPall with added diffuse functions, and the VV10 and rVV10 terms are evaluated on densities that were converged without them. CCSD(T) is on restricted Hartree–Fock orbitals in x2c-TZVPPall, with a frozen core, and without the empty natural orbitals that MP2 and HSE06 hardly fill. MP2 adds those orbitals and the step to x2c-QZVPPall with diffuse functions, without extrapolating. Whatever the cluster leaves out, such as most of a molecule's binding by dispersion, stays the hybrid's. As a test of the cut, the change from r²SCAN+rVV10 to HSE06-D3(BJ) in the barrier differs by 0.08 eV between cluster and slab, or 4% of that value. In six other cases, ωB97M-V's values on a cluster lay a mean 0.07 eV (6%) from its values on the whole slab in our DFT code, mostly binding more, and 0.19 eV (25%) for one adsorption.", "zero_point_terms": "They are harmonic, from the vibrations of 8 atoms at and around the reacting bonds, with all the others held. Each is for r²SCAN+rVV10's own states, and needn't suit a method whose value is between others. DFT's are from central differences of 0.03 Å, which soften the turning of an X–H, so that a free H₂'s or HF's reads up to about 200i cm⁻¹. "}, "known_errors": ["This sort of step hasn't been checked against measurements. Where 17 of our saddles' energies from the gas were set against experiments, mostly for small molecules on silicon and metals, r²SCAN+rVV10 was off by 0.38 eV on average (70% of their mean size), and too low in 16. On the same structures the error was 0.30 eV (55%) in rev-vdW-DF2, 0.28 eV (51%) in RPBE. These checks, and any counts of repeated searches, are from calculations in our DFT code, another code. On our DFT code's structures for 81 cases, VASP's barriers and energies differed from that code's by a mean 0.016 eV in r²SCAN+rVV10 (1.4% of their mean size), by 0.009 eV or less in HSE06-D3(BJ) and RPBE (under 1%), and by 0.031 eV in rev-vdW-DF2 (3%). In the 38 quickest of 64 cases that were repeated whole, r²SCAN+rVV10's values differed by a median 0.013 eV (1%). But three of those searches ended with another path or site, and had values up to fourfold, or 1.5 eV, apart.", "In 94 random steps of this kind, a second search with two to four times the tries found a path more than 0.1 eV lower, or one with no barrier, in 6, where barriers averaged 1.0 eV. Six slower ones hadn't ended, and neither search can find a mechanism that wasn't among its routes.", "In our DFT code, a finer k-mesh moved barriers and reaction energies by under 0.01 eV on average (under 1%), and by 0.17 eV at most.", "Energies are electronic ones, extrapolated to no smearing, with no zero-point, thermal or entropy terms and no spin–orbit coupling. They hold for this slab and coverage, and the slab's size wasn't varied for this case."], "doubts": ["Some of these results are doubtful; see the notes after them."], "reacting_bonds": {"site_and_mechanism": "the Si atom enters the C–H bond", "bonds_to_form": ["Si116–C112", "Si116–H114"], "bonds_to_break": ["C112–H114"]}, "outcome": "One saddle was found on the path.", "values": [{"quantity": "barrier", "definition": "The energy of the saddle less that of the adsorbed complex. The path itself starts 0.42 eV above the latter, and no barrier between those two was calculated.", "eV": {"r²SCAN+rVV10": 2.06, "CCSD(T) on a cluster": 2.24, "HSE06-D3(BJ)": 2.29, "rev-vdW-DF2": 2.13, "RPBE": 1.97, "ωB97M-V on a cluster": 2.45}, "agreement": "The slab's 3 methods with dispersion span 0.23 eV, or 11% of r²SCAN+rVV10's value.", "zero_point_term_to_add_eV": {"r²SCAN+rVV10": -0.11}}, {"quantity": "saddle's energy from the gas", "definition": "The energy of the saddle less that of the reactants apart. It's negative where the saddle lies below the gas's level.", "eV": {"r²SCAN+rVV10": 1.36, "CCSD(T) on a cluster": 1.58, "HSE06-D3(BJ)": 1.42, "rev-vdW-DF2": 1.46, "RPBE": 2.03, "ωB97M-V on a cluster": 1.75}, "agreement": "The slab's 3 methods with dispersion agree on the sign, and span 0.10 eV, or 7% of r²SCAN+rVV10's value. RPBE, without dispersion, has the same sign as r²SCAN+rVV10.", "zero_point_term_to_add_eV": {"r²SCAN+rVV10": -0.08}}, {"quantity": "reverse barrier", "definition": "The energy of the saddle less that of the path's end.", "eV": {"r²SCAN+rVV10": 3.28, "CCSD(T) on a cluster": 3.5, "HSE06-D3(BJ)": 3.39, "rev-vdW-DF2": 3.05, "RPBE": 3.05, "ωB97M-V on a cluster": 3.58}, "agreement": "The slab's 3 methods with dispersion span 0.34 eV, or 10% of r²SCAN+rVV10's value.", "zero_point_term_to_add_eV": {"r²SCAN+rVV10": -0.09}}, {"quantity": "largest rise", "definition": "Each method's own largest rise from one state to a later one, between the reactants and the products, among the states that it calculated. In r²SCAN+rVV10 it's from the adsorbed complex to the saddle.", "eV": {"r²SCAN+rVV10": 2.06, "CCSD(T) on a cluster": 2.24, "HSE06-D3(BJ)": 2.29, "rev-vdW-DF2": 2.13, "RPBE": 2.03, "ωB97M-V on a cluster": 2.45}, "agreement": "The slab's 3 methods with dispersion span 0.23 eV, or 11% of r²SCAN+rVV10's value.", "zero_point_term_to_add_eV": {"r²SCAN+rVV10": -0.11}}, {"quantity": "adsorption energy", "definition": "The energy of the adsorbed complex less that of the reactants apart. It's negative where the gas binds, before it reacts. Only places near the reacting sites were searched.", "eV": {"r²SCAN+rVV10": -0.7, "CCSD(T) on a cluster": -0.66, "HSE06-D3(BJ)": -0.87, "rev-vdW-DF2": -0.67, "RPBE": 0.06, "ωB97M-V on a cluster": -0.7}, "agreement": "The slab's 3 methods with dispersion agree on the sign, and span 0.20 eV, or 29% of r²SCAN+rVV10's value. RPBE, without dispersion, has the opposite sign to r²SCAN+rVV10.", "zero_point_term_to_add_eV": {"r²SCAN+rVV10": 0.03}}, {"quantity": "reaction energy", "definition": "The energy of the path's end less that of the reactants apart. It's negative where the step releases energy. The product is the minimum in which this path ends, and may not be the lowest.", "eV": {"r²SCAN+rVV10": -1.92, "CCSD(T) on a cluster": -1.92, "HSE06-D3(BJ)": -1.97, "rev-vdW-DF2": -1.59, "RPBE": -1.02, "ωB97M-V on a cluster": -1.82}, "agreement": "The slab's 3 methods with dispersion agree on the sign, and span 0.38 eV, or 20% of r²SCAN+rVV10's value. RPBE, without dispersion, has the same sign as r²SCAN+rVV10.", "zero_point_term_to_add_eV": {"r²SCAN+rVV10": 0.01}}], "rate_constants": {"about": "log₁₀ of rates in s⁻¹ over one saddle at one site, by harmonic transition-state theory. Each takes its method's energies, and r²SCAN+rVV10's quantum vibrations of the atoms that the zero-point terms cover, with those under 50 cm⁻¹ raised to that. The spread is that of the methods with dispersion. It isn't the whole error, since tunnelling, other paths, anharmonic motion and the other atoms' entropy are left out. None is given where a barrier is too low for the theory, or from a molecule that the method binds by under 3kT. They haven't been checked against measurements, and aren't rates of growth or etching.", "tables": [{"of": "From the gas over the saddle. It's for a free site and an ideal gas at 1 Torr, and holds while adsorbed molecules mostly desorb again. None is given where they would mostly fill the site.", "rates": [{"celsius": 1100, "log10_per_second": {"r²SCAN+rVV10": -3.2, "CCSD(T) on a cluster": -4.0, "HSE06-D3(BJ)": -3.4, "rev-vdW-DF2": -3.6, "RPBE": -5.7, "ωB97M-V on a cluster": -4.7}, "spread_in_decades": 1.5}, {"celsius": 1350, "log10_per_second": {"r²SCAN+rVV10": -2.3, "CCSD(T) on a cluster": -3.0, "HSE06-D3(BJ)": -2.5, "rev-vdW-DF2": -2.6, "RPBE": -4.4, "ωB97M-V on a cluster": -3.6}, "spread_in_decades": 1.3}, {"celsius": 1600, "log10_per_second": {"r²SCAN+rVV10": -1.7, "CCSD(T) on a cluster": -2.3, "HSE06-D3(BJ)": -1.8, "rev-vdW-DF2": -1.9, "RPBE": -3.5, "ωB97M-V on a cluster": -2.7}, "spread_in_decades": 1.0}]}, {"of": "From the adsorbed complex over the saddle. The molecule can desorb instead, so this doesn't rank gases by how readily they react.", "rates": [{"celsius": 1100, "log10_per_second": {"r²SCAN+rVV10": 5.5, "CCSD(T) on a cluster": 4.8, "HSE06-D3(BJ)": 4.6, "rev-vdW-DF2": 5.2, "RPBE": null, "ωB97M-V on a cluster": 4.0}, "spread_in_decades": 1.5}, {"celsius": 1350, "log10_per_second": {"r²SCAN+rVV10": 6.6, "CCSD(T) on a cluster": 6.0, "HSE06-D3(BJ)": 5.9, "rev-vdW-DF2": 6.4, "RPBE": null, "ωB97M-V on a cluster": 5.4}, "spread_in_decades": 1.2}, {"celsius": 1600, "log10_per_second": {"r²SCAN+rVV10": 7.4, "CCSD(T) on a cluster": 6.9, "HSE06-D3(BJ)": 6.8, "rev-vdW-DF2": 7.2, "RPBE": null, "ωB97M-V on a cluster": 6.4}, "spread_in_decades": 1.0}]}, {"of": "Backwards from the path's end over the saddle.", "rates": [{"celsius": 1100, "log10_per_second": {"r²SCAN+rVV10": 1.9, "CCSD(T) on a cluster": 1.0, "HSE06-D3(BJ)": 1.5, "rev-vdW-DF2": 2.7, "RPBE": 2.7, "ωB97M-V on a cluster": 0.8}, "spread_in_decades": 1.9}, {"celsius": 1350, "log10_per_second": {"r²SCAN+rVV10": 3.7, "CCSD(T) on a cluster": 3.0, "HSE06-D3(BJ)": 3.4, "rev-vdW-DF2": 4.4, "RPBE": 4.4, "ωB97M-V on a cluster": 2.8}, "spread_in_decades": 1.6}, {"celsius": 1600, "log10_per_second": {"r²SCAN+rVV10": 5.1, "CCSD(T) on a cluster": 4.5, "HSE06-D3(BJ)": 4.8, "rev-vdW-DF2": 5.7, "RPBE": 5.7, "ωB97M-V on a cluster": 4.3}, "spread_in_decades": 1.4}]}]}, "notes": ["HSE06-D3(BJ)'s exact exchange is on VASP's coarser grid (PRECFOCK = Fast). "], "states": {"about": "All of these are r²SCAN+rVV10's, unless a key names another method. An atom's number is its place in the cell, and a bonded neighbour is any atom within about 1.3 times the sum of the covalent radii, which at a saddle can be a mere contact. Energies count from the surface before the step, with any arriving gas far away. An imaginary wavenumber is from DFT's curvature along a direction that the optimiser's model gave, so its size is roughly a lower limit. Stiff vibrations are the harmonic ones above 1300 cm⁻¹, of the atoms around the reacting bonds alone. A slab's gap and edges are those of the whole thin slab at its k-points, surface states and underside included, so they aren't the material's own. Those points omit Γ, so they can overstate even the slab's gap, and serve only to compare states. Where a molecule has no bound empty level, its LUMO is a state of its box. The dipole is the whole cell's, and is positive where its positive end is on top. Bader's charges are from VASP's smooth valence density, in basins that critic2 found, and in tests lay up to 0.23 e from those of our DFT code (about 6% of Si's, and 10% of H's). ", "in_order": [{"state": "the surface before the step", "is": "a minimum", "lengths_Å": {"C112–H114": 1.1}, "stiff_vibrations_per_cm": [1437, 1447, 3007, 3090, 3132], "bonded_neighbours_Å": {"C112": "H113 1.09, H115 1.09, H114 1.10, Si9 1.88", "H114": "C112 1.10"}, "bader_charges_e": {"C112": -0.73, "H114": 0.01}, "gap_eV": {"r²SCAN+rVV10": 3.95, "HSE06-D3(BJ)": 4.53}, "band_edges_from_the_vacuum_eV": {"r²SCAN+rVV10": {"highest_filled": -5.49, "lowest_empty": -1.54}, "HSE06-D3(BJ)": {"highest_filled": -5.89, "lowest_empty": -1.36}}, "dipole_e_Å": 0.06}, {"state": "the arriving gas", "is": "a molecule of SiCl₂", "bonded_neighbours_Å": {"Si116": "Cl118 2.08, Cl117 2.08"}, "bader_charges_e": {"Si116": 1.46}, "homo_lumo_gap_eV": {"r²SCAN+rVV10": 3.3, "HSE06-D3(BJ)": 4.11}}, {"state": "the adsorbed complex", "is": "a minimum off the path, the lowest that was found with the gas whole, which may lie at another site", "energy_eV": -0.7, "lengths_Å": {"Si116–H108": 1.88, "Si116–Si14": 3.31}, "stiff_vibrations_per_cm": [1432, 1444, 3024, 3096, 3136], "bonded_neighbours_Å": {"Si14": "H108 1.57, C11 1.84, C16 1.85, C28 1.85", "H108": "Si14 1.57, Si116 1.88", "Si116": "H108 1.88, Cl117 2.12, Cl118 2.12"}, "bader_charges_e": {"Si14": 2.72, "H108": -0.66, "Si116": 1.43, "sum over the atoms from the gas": -0.06}, "gap_eV": {"r²SCAN+rVV10": 3.2, "HSE06-D3(BJ)": 3.87}, "dipole_e_Å": -0.36, "other_bonds_since_the_reactants": "H108–Si116 formed"}, {"state": "the path's start", "is": "a minimum", "energy_eV": -0.28, "lengths_Å": {"Si116–C112": 3.5, "Si116–H114": 2.47, "C112–H114": 1.11}}, {"state": "the saddle", "is": "a saddle", "energy_eV": 1.36, "lengths_Å": {"Si116–C112": 2.25, "Si116–H114": 1.49, "C112–H114": 1.65}, "angles_deg": {"H114–C112–Si116": 42, "C112–H114–Si116": 91}, "imaginary_wavenumber_per_cm": 1259, "stiff_vibrations_per_cm": [1349, 2195, 3029, 3144], "bonded_neighbours_Å": {"C112": "H113 1.09, H115 1.10, Si9 1.88, Si116 2.25", "H114": "Si116 1.49", "Si116": "H114 1.49, Cl117 2.05, Cl118 2.06, C112 2.25"}, "bader_charges_e": {"C112": -1.03, "H114": -0.31, "Si116": 2.02, "sum over the atoms from the gas": 0.54}, "gap_eV": {"r²SCAN+rVV10": 2.89, "HSE06-D3(BJ)": 3.53}, "dipole_e_Å": -0.18}, {"state": "the path's end", "is": "a minimum", "energy_eV": -1.92, "lengths_Å": {"Si116–C112": 1.85, "Si116–H114": 1.47, "C112–H114": 2.82}, "stiff_vibrations_per_cm": [1365, 2253, 3024, 3097], "bonded_neighbours_Å": {"C112": "H113 1.09, H115 1.10, Si116 1.85, Si9 1.89", "H114": "Si116 1.47", "Si116": "H114 1.47, C112 1.85, Cl117 2.05, Cl118 2.05"}, "bader_charges_e": {"C112": -1.41, "H114": -0.64, "Si116": 2.79, "sum over the atoms from the gas": 1.27}, "gap_eV": {"r²SCAN+rVV10": 3.95, "HSE06-D3(BJ)": 4.55}, "dipole_e_Å": -0.26}]}, "structures": {"about": "Positions in Å of the reacting groups and the atoms that hold them, with the vacuum along +z. The slab is periodic in its plane, so two bonded atoms may be printed a cell apart. The minima and saddles are r²SCAN+rVV10's.", "the path's start": "Si9 4.45 5.07 13.38; C112 3.81 4.70 15.11; H113 3.58 3.66 15.37; H114 4.67 4.98 15.75; H115 2.97 5.34 15.40; Si116 5.81 6.38 17.43; Cl117 4.59 5.66 18.95; Cl118 4.84 8.16 16.93", "the saddle": "Si9 4.46 5.07 13.38; C112 3.79 4.69 15.10; H113 3.55 3.67 15.36; H114 5.33 4.66 15.71; H115 2.97 5.36 15.39; Si116 4.87 5.31 16.98; Cl117 3.56 4.33 18.22; Cl118 4.38 7.31 16.93", "the path's end": "Si9 4.47 5.08 13.39; C112 3.78 4.70 15.11; H113 3.52 3.64 15.26; H114 6.25 4.72 16.46; H115 2.85 5.27 15.27; Si116 4.84 5.12 16.57; Cl117 4.08 4.19 18.23; Cl118 4.79 7.14 16.92"}, "notes_on_the_results": {"doubts": ["The path's start lies 0.42 eV above the adsorbed complex. No path up to it was converged, so a higher saddle may lie there. Or a much easier way may start from that complex."]}, "run_times": ["relaxations with the learned potential PET-MAD and D3(BJ) (115 atoms): 61 s on 8 vCPUs (Intel Xeon).", "search for the step's paths with the learned potential PET-MAD and D3(BJ) (118 atoms): 3,493 s on 16 vCPUs (AMD EPYC).", "single points of a molecule or a capped cluster in HSE06-D3(BJ), ωB97M-V, r²SCAN+rVV10, in a triple-zeta basis, in PySCF, 5 runs (3 to 17 atoms): 18 to 142 s each on 8 vCPUs (AMD EPYC).", "CCSD(T) of a molecule or a capped cluster in a triple-zeta basis, with MP2 in a quadruple-zeta one, in PySCF, 2 runs (3 to 14 atoms): 22 to 65 s each on 8 vCPUs (AMD EPYC).", "CCSD(T) of a molecule or a capped cluster in a triple-zeta basis, with MP2 in a quadruple-zeta one, in PySCF, 3 runs (17 atoms): 277 to 344 s each on 16 vCPUs (AMD EPYC, Intel Xeon)."]}